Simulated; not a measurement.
{"formula": "LaCu3P2", "space_group": "C2/m", "property": "plasma frequency and Fermi velocity", "method": {"name": "r²SCAN", "program": "The DFT code and BoltzTraP2 26.3.1", "known_error": "In our tests on 28 metals, its plasma frequencies missed the measured ones by 13% in the median and were mostly too high, most of all in the magnets Fe and FeSn, at 1.7 and 2.6 times the measured."}, "notes": ["BoltzTraP2 interpolated the bands from 2360 irreducible k-points. The sums over the Fermi surface are at 300 K, without spin–orbit coupling. The plasma frequency is Drude's, unscreened. All electrons are taken to have one mean free path λ, which isn't calculated. Correlations that make electrons heavier are left out."], "caution": "Some of these results are doubtful; see the notes after them.", "values": {"plasma_frequency_eV": 1.36, "rms_fermi_velocity_1e5_m_per_s": 2.9, "resistivity_times_mean_free_path_1e-16_ohm_m2": 81.9, "lowest_plasma_frequency_eV": 1.08, "highest_plasma_frequency_eV": 1.51, "resistivity_times_mean_free_path_along_best_axis_1e-16_ohm_m2": 64.1, "resistivity_times_mean_free_path_along_worst_axis_1e-16_ohm_m2": 132}, "structure": {"cell": {"a": 14.881, "b": 3.948, "c": 7.482, "beta": 116.28}, "sites": [["La", "4i", 0.1359, 0, 0.0417], ["Cu", "4i", 0.0627, 0, 0.4036], ["Cu", "4i", 0.3105, 0, 0.5637], ["Cu", "4i", 0.3986, 0, 0.3503], ["P", "4i", 0.2043, 0, 0.7103], ["P", "4i", 0.4836, 0, 0.7718]], "relaxed_in": "r²SCAN", "starting_structure": "a calculated one from the Alexandria database"}, "ground_state": {"method": "r²SCAN", "program": "dft", "energy_above_hull_meV_per_atom": 4, "magnetic_order": "none"}, "notes_on_the_results": {"notes": ["The plasma frequency is 1.51 eV at 9° from the normal to the ab plane, 1.47 along b and 1.08 at 9° from a, with a root mean square of 1.36. On their own k-mesh, these sums have 0.14 states per eV and atom at the Fermi level.", "The resistivity times λ is 64.1 × 10⁻¹⁶ Ω m² at 11° from c, 74.3 along b and 132 at 11° from the normal to the bc plane, with a harmonic mean of 81.9.", "In this method it has few carriers, whose number rests on a slight overlap of the bands, so these figures are only rough.", "The remaining notes are on the crystal's structure and ground state.", "The ground state's bands, in r²SCAN, touch or overlap only slightly, and that functional can close a real gap."]}, "run_times": {"this_property": ["r²SCAN single point with band energies, 9 runs (12 atoms, 240 k-points): from 12 s (bands at 112 k-points) to 36 s (bands at 787 k-points) on 16 vCPUs (AMD EPYC), summing to 4.1 min.", "BoltzTraP2, band interpolation and Boltzmann transport, 4 runs (12 atoms, 6 bands): from 2 s (112 irreducible k-points) to 22 s (2,360 irreducible k-points) on 4 vCPUs (Intel Xeon), summing to 30 s.", "Together these used 68 vCPU-minutes."]}}